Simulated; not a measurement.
{"formula": "Ba3Bi2O8", "space_group": "R-3m", "property": "spin–orbit splittings at the band edges", "method": {"name": "r²SCAN with spin–orbit coupling", "program": "dft", "known_error": "In our tests on 11 semiconductors with no atom heavier than tellurium, r²SCAN's split-off energies were typically 5% under the measured ones (in Carrier and Wei, arXiv:cond-mat/0403409), while its gaps are usually too narrow, and its spin splittings have had only one test against measurement (Sakano et al., arXiv:1205.3005)."}, "notes": ["The bands, and so the gap, were made self-consistent with spin–orbit coupling, with no atom moved.", "The crystal has an inversion, which with time reversal keeps every level twofold, so no band's spins are split.", "The remaining notes are on the crystal's structure and ground state.", "The gap in r²SCAN is typically 20 to 30% too narrow, by our tests."], "values": {"r²SCAN_gap_without_the_coupling_eV": 1.9, "r²SCAN_gap_with_the_coupling_eV": 1.92, "valence_top_at": "Γ", "conduction_bottom_at": "Γ", "valence_spin_splitting_meV": 0, "valence_spin_splitting_coefficient_α_eV_Å": 0, "conduction_spin_splitting_meV": 0, "conduction_spin_splitting_coefficient_α_eV_Å": 0}, "structure": {"cell": {"a": 6.215, "c": 21.662}, "sites": [["Ba", "3a", 0, 0, 0], ["Ba", "6c", 0, 0, 0.199], ["Bi", "6c", 0, 0, 0.406], ["O", "6c", 0, 0, 0.3144], ["O", "18h", 0.1579, 0.8421, 0.1024]], "relaxed_in": "r²SCAN", "starting_structure": "a calculated one from the Open Quantum Materials Database"}, "ground_state": {"method": "r²SCAN", "program": "dft", "energy_above_hull_meV_per_atom": 99, "magnetic_order": "none"}, "notes_on_the_results": {"notes": ["Without the coupling, neither edge is a threefold level that lies clear of the other bands, so no split-off energy is given."]}, "run_times": {"this_property": ["r²SCAN+SOC single point with band energies (13 atoms, 50 k-points, with a search for the band edges over many further k-points): 13 s on 16 vCPUs (AMD EPYC)."]}}